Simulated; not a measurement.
{"step": "cyclo[C(CH3)CH(SiI)CHCHCH]* → (MeCp)* + SiI*", "abbreviations": {"MeCp": "methylcyclopentadienyl, C6H7"}, "face": "ScSi(010)", "about": "Part of a network of reactions for the thermal atomic layer deposition of ScSi on itself. The slab was cut from the crystal at rev-vdW-DF2's lattice (a = 3.975, b = 9.870, c = 3.658 Å), and is 7.6 Å thick, with its lowest 50% of atoms held and Sc and Si outermost. In rev-vdW-DF2 it had the lowest surface energy of 26 endings of 9 low-index faces that aren't polar, each in its smallest cell, at chemical potentials midway between those of the film's equilibria with its two neighbouring solids. In rev-vdW-DF2's tests of this slab with Cl, CO and an adatom, a finer k-mesh than the energies' moved an energy of adsorption by up to 0.01 eV (0.6%), a wider cell (where the site was the same) by 0.007 eV (0.3%), and more held layers by 0.02 eV (1.1%), where the percentages are of those energies' mean size. Its low work function can bring the program's warning of density in the vacuum, but 7.5 Å more vacuum moved the energies of HN(CH₃)₂, CH₃ and Br by at most 0.001 eV (0.1% of their binding).", "method": "Plane-wave PAW DFT in our DFT code. rev-vdW-DF2 made the structures and vibrations, from starts that learned potentials proposed, and r²SCAN+rVV10, optB88-vdW and RPBE are single points on those structures. optB88-vdW is close kin to rev-vdW-DF2, so their agreement shows little, and RPBE has no dispersion, so it binds large fragments too weakly. A star marks what is adsorbed. Each fragment is alone in its cell on a clean face, where a film that grows is crowded and rough. Energies are electronic, with no zero-point energy unless they say so. The slab is Sc32Si32, with its lowest 32 atoms held, in a cell of 1.16 nm² by 27.5 Å, with a dipole correction. Its k-mesh is 2×2 shifted for structures and 3×3 for energies, which are extrapolated from a Gaussian smearing of 0.2 eV. Each energy had a search for lower electronic states. rev-vdW-DF2's also tested for a magnet, and the other methods have spin only where it found one. Wavenumbers are with the slab held still, so by the reduced mass the stretch of a bond to one of its atoms is too low, by up to about half where that atom is much the lighter. Reactants and products are each at their lowest found, and apart, from runs that aren't among those timed here. Atoms count as bonded within 1.22 times the sum of their covalent radii plus 0.1 Å, and hollows of different stacking aren't told apart.", "search": "The learned potential PET-MAD began 18 scans and 40 guesses with the bonds half made, and refined the lowest, which it also tried at 24 other places. Another learned potential climbed from 32 copies of the lowest tops. DFT tried 2 of the lowest paths, and a lower one may exist. Moves between sites and conformers are taken to be faster than the step. One calculator jumped between all these structures, which is the likely cause of any warning on its trajectory's energy.", "known_errors": ["Against 15 barriers of small molecules on Ru, Rh, Ir and NiAl, derived from measurements (three are those of functionals that match molecular beams, one of them RPBE), the mean absolute error was 0.41 eV (46% of the mean size) in rev-vdW-DF2, 0.50 (55%) in r²SCAN+rVV10, 0.35 (39%) in optB88-vdW and 0.16 (18%) in RPBE. On average rev-vdW-DF2 put the 7 from the gas 0.56 eV (77%) too low, the 5 splittings on the surface 0.29 eV (31%) too low and the 3 recombinations 0.28 eV (22%) too high. In rev-vdW-DF2, 29 differences between them of over 0.2 eV (0.87 on average) were 58% off, and 86% had the right sign. So rev-vdW-DF2 missed our pass mark (0.2 eV and 25%, with differences under 50% off and 85% right in sign). RPBE met it. Trends between faces are barely tested. No measured case had a halogen, a precursor or a large ligand, or was on Mo or a silicide.", "A random 162 steps were searched again on PET-MAD alone, about three times as hard and from another seed. In rev-vdW-DF2 its top was over 0.1 eV lower (about 14% of a typical barrier) in 24, and that much higher in 11. Only 10 of the lower ones were converged saddles that lead to the products, and those were at most 0.5 eV lower.", "As a test of the program alone, VASP made r²SCAN+rVV10 single points on the same structures for 1099 steps of smaller fragments without spin. Its barriers differed from our DFT code's by a mean 0.004 eV (0.6% of their mean size), and by at most 0.03."], "outcome": "On the lowest proposed path DFT couldn't converge this step's saddle, so the barrier is only an estimate, which may be too high or too low. The top is no stationary point: DFT relaxed it with its reacting coordinates held where PET-MAD's path was highest, and with springs on any other bond within the adsorbate that was about to part. ", "reaction_energy_eV": {"rev-vdW-DF2": -2.65, "r²SCAN+rVV10": -2.89, "optB88-vdW": -2.63, "RPBE": -2.77, "range": "0.26 eV, 10% of their mean size (0.26 eV without RPBE)", "signs": "agree"}, "in_rev-vdW-DF2": {"apart": {"cyclo[C(CH3)CH(SiI)CHCHCH]*": "C to 1 Sc (×3); H to 1 Sc; Si to 2 Sc; I to 2 Sc", "(MeCp)*": "C to 1 Sc (×6)", "SiI*": "Si to 2 Sc and 1 Si; I to 2 Sc"}, "at_the_top": {"bonds_to_the_slab_Å": {"C1–Sc(s)": [2.66], "C5–Sc(s)": [2.56], "C6–Sc(s)": [2.58], "C8–Sc(s)": [2.58], "C10–Sc(s)": [2.53], "C12–Sc(s)": [2.52], "Si14–Sc(s)": [2.9], "I15–Sc(s)": [2.9]}, "own_bonds_Å": {"C1–C5": 1.5, "C5–C6": 1.42, "C6–C8": 1.42, "C8–C10": 1.41, "C5–C12": 1.44, "C10–C12": 1.43, "Si14–I15": 2.68}, "bader_charge_e": -1.29, "bader_charges_e": {"C1": -0.05, "C5": -0.12, "C6": -0.14, "C8": -0.13, "C10": -0.14, "C12": -0.28, "Si14": 0.07, "I15": -0.54}, "work_function_eV": {"clean": 2.93, "with_it": 3.61}, "d_band_centre_of_the_bonded_atoms_when_clean_eV": 1.38, "largest_move_of_a_slab_atom_Å": 0.38, "wavenumbers_cm-1": "145i 33 41 85 88 93 104 141 182 213 231 256 300 308 433 581 598 617 736 752 783 839 845 938 957 976 1009 1038 1064 1190 1221 1314 1324 1377 1392 1444 1456 1472 2367 2777 2848 2953 3107 3123 3145", "structure_Å": "C1 0.00 0.00 2.59; H2 0.98 -0.26 2.13; H3 -0.44 0.94 2.18; H4 0.27 0.25 3.63; C5 -0.97 -1.14 2.53; C6 -2.37 -1.06 2.72; H7 -2.93 -0.13 2.86; C8 -2.90 -2.37 2.78; H9 -3.95 -2.62 2.96; C10 -1.84 -3.28 2.61; H11 -1.92 -4.37 2.61; C12 -0.63 -2.54 2.47; H13 0.20 -2.86 1.76; Si14 1.44 -3.91 2.79; I15 3.34 -2.04 3.05; Sc(s) 0.47 0.56 0.04; Sc(s) -1.98 -2.09 0.38; Sc(s) 0.98 -4.79 0.06; Sc(s) 3.34 -2.19 0.15"}}, "notes": ["In rev-vdW-DF2, r²SCAN+rVV10, optB88-vdW, RPBE the top lies below the reactants or the products, so the barrier is at least the rise to the higher of those."], "run_times": ["a search for a fragment's poses with the learned potential PET-MAD (79 atoms): 1,040 s on 16 vCPUs (AMD EPYC).", "a search for a step's saddles with the learned potential PET-MAD (79 atoms): 1,558 s on 16 vCPUs (AMD EPYC).", "rev-vdW-DF2 search for a saddle and its ends in our DFT code, with the learned potential PET-MAD choosing the steps (79 atoms): 2,557 s on 16 vCPUs (Intel Xeon).", "rev-vdW-DF2 relaxation of a slab in our DFT code (64 atoms): 66 s on 16 vCPUs (Intel Xeon).", "rev-vdW-DF2 single point on a slab in our DFT code, with a search for lower electronic states, 3 runs (64 to 79 atoms): 44 to 780 s each on 16 vCPUs (Intel Xeon).", "r²SCAN+rVV10 single point on a slab in our DFT code, with a search for lower electronic states, 2 runs (64 to 79 atoms): 203 to 309 s each on 16 vCPUs (Intel Xeon).", "optB88-vdW single point on a slab in our DFT code, with a search for lower electronic states, 2 runs (64 to 79 atoms): 57 to 149 s each on 16 vCPUs (Intel Xeon).", "RPBE single point on a slab in our DFT code, with a search for lower electronic states, 2 runs (64 to 79 atoms): 38 to 131 s each on 16 vCPUs (AMD EPYC, Intel Xeon).", "searches for saddles and their ends with a learned potential, and not DFT (79 atoms): 35 s on one shared H100.", "rev-vdW-DF2 force constants of an adsorbate by finite differences in our DFT code, 3 runs (79 atoms): 603 to 1,204 s each on 16 vCPUs (AMD EPYC, Intel Xeon)."]}